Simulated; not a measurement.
{"formula": "Al2(CN2)3", "space_group": "R-3c", "property": "elastic stiffness", "method": {"name": "r²SCAN, from the stresses under strains of about 1% with the atoms relaxed, at 0 K", "program": "dft", "known_error": "In our tests of r²SCAN on semiconductors and insulators without moments, the bulk modulus was typically 6% from the measured one (167 crystals), and the shear modulus 4%, mostly too high (57)."}, "notes": ["The constants are the independent ones, in Voigt's notation, with x along a and y in the plane of a and b.", "The first three moduli are a polycrystal's, as Hill's means of Reuss's and Voigt's bounds, and they give the sound speeds and the Debye temperature. The hydrostatic bulk modulus is a single crystal's, in the limit of zero pressure. The minimum conductivity is Cahill's estimate of what vibrations alone would carry in the same solid fully disordered, at high temperature, and isn't the crystal's.", "An elastically stable crystal can still have unstable vibrations.", "The remaining notes are on the crystal's structure and ground state.", "The gap in r²SCAN is typically 20 to 30% too narrow, by our tests."], "caution": "Some of these results are doubtful; see the notes after them.", "structure": {"cell": {"a": 5.429, "c": 27.472}, "sites": [["Al", "12c", 0, 0, 0.1652], ["C", "18e", 0.3137, 0, 0.25], ["N", "36f", 0.001, 0.3874, 0.54]], "relaxed_in": "r²SCAN", "starting_structure": "a calculated one from the Alexandria database"}, "values": {"bulk_modulus_GPa": 113, "shear_modulus_GPa": 58.4, "young_modulus_GPa": 149, "poisson_ratio": 0.28, "elastically_stable": true, "elastic_constants_GPa": {"C11": 150, "C12": 48.8, "C13": 48.9, "C33": 579, "C44": 31.3, "C14": -1.5}, "density_g_per_cm3": 2.47, "hydrostatic_bulk_modulus_GPa": 95.2, "bulk_modulus_bounds_GPa": [95.2, 130], "shear_modulus_bounds_GPa": [45.3, 71.6], "universal_anisotropy_index": 3.3, "bulk_over_shear_modulus": 1.93, "young_moduli_along_x_y_z_GPa": [133, 133, 555], "linear_compressibilities_along_x_y_z_per_TPa": [4.79, 4.79, 0.92], "longitudinal_sound_speed_km_per_s": 8.78, "transverse_sound_speed_km_per_s": 4.86, "mean_sound_speed_km_per_s": 5.42, "debye_temperature_K": 733, "minimum_lattice_thermal_conductivity_W_per_m_K": 2.1}, "ground_state": {"method": "r²SCAN", "program": "dft", "energy_above_hull_meV_per_atom": 70, "magnetic_order": "none"}, "notes_on_the_results": {"notes": ["The crystal is so anisotropic that its polycrystal's moduli are only a rough guide."]}, "run_times": {"this_property": ["r²SCAN relaxation in a fixed cell for the elastic constants, 5 runs (22 atoms, 108 k-points): from 6 s (1 step) to 15 s (5 steps) on 16 vCPUs (AMD EPYC), summing to 56 s."]}}